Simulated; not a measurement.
{"formula": "InNbB2O6", "space_group": "Pmn2_1", "property": "band gap under pressure", "method": {"name": "r²SCAN, from cells of slightly less and more volume with the shape and atoms relaxed, at 0 K", "program": "dft", "known_error": "In our tests of r²SCAN on nine mostly stiff crystals without moments, the gap's dE/d ln V was on average 1.0 eV from the measured one and its dE/dP 7 meV per GPa, though a soft crystal's error per GPa can be many times that."}, "notes": ["The remaining notes are on the crystal's structure and ground state.", "The gap in r²SCAN is typically 20 to 30% too narrow, by our tests."], "caution": "Some of these results are doubtful; see the notes after them.", "structure": {"cell": {"a": 7.544, "b": 3.966, "c": 9.432}, "sites": [["In", "2a", 0, 0.1335, 0], ["Nb", "2a", 0, 0.6795, 0.3902], ["B", "4b", 0.1652, 0.471, 0.6785], ["O", "2a", 0, 0.1303, 0.3936], ["O", "2a", 0, 0.4117, 0.7413], ["O", "4b", 0.1799, 0.6187, 0.5497], ["O", "4b", 0.1912, 0.6289, 0.2532]], "relaxed_in": "r²SCAN", "starting_structure": "a calculated one from the Open Quantum Materials Database"}, "values": {"gap_slope_with_pressure_meV_per_GPa": -65.8, "gap_slope_with_log_volume_eV": 2.57, "least_direct_gap_slope_with_log_volume_eV": 2.57, "hydrostatic_bulk_modulus_GPa": 39.0}, "ground_state": {"method": "r²SCAN", "program": "dft", "energy_above_hull_meV_per_atom": 55, "band_gap_eV": 2.66, "magnetic_order": "none"}, "notes_on_the_results": {"notes": ["With 2% less and more volume (steps of 0.02 in ln V), and the shape and atoms relaxed, the pressure changes by +0.81 and −0.75 GPa, which is a bulk modulus of 39.0 GPa. Each 1% of volume changes a by 0.16%, b by 0.28% and c by 0.56%.", "The r²SCAN gap changes by −53 meV when squeezed and by +50 meV when stretched, so dE/d ln V is 2.57 eV and dE/dP is −65.8 meV per GPa.", "The gap stays direct, so the least direct gap has nearly the same slope.", "Its elastic constants didn't settle whether the structure is mechanically stable, and these results are for it with its symmetry kept."]}, "run_times": {"this_property": ["r²SCAN relaxation in a fixed cell, 8 runs (20 atoms, 144 k-points): from 10 s (1 step) to 45 s (6 steps) on 16 vCPUs (AMD EPYC), summing to 3.9 min.", "r²SCAN single point with band energies, 3 runs (20 atoms, 36 k-points): from 10 s (bands at 36 k-points) to 12 s (bands at 42 k-points) on 16 vCPUs (AMD EPYC), summing to 32 s.", "Together these used 71 vCPU-minutes."]}}